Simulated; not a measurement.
{"formula": "La2Pt3Al4Si", "space_group": "P-4m2", "property": "optical response and colour of a metal", "method": {"name": "r²SCAN", "program": "dft", "known_error": "In our tests on 21 metals, its reflectance near 633 nm missed the measured one by 4 percentage points in the median, but by 19 to 28 in copper, TiN and AuAl₂, and in an earlier test by 38 in VN."}, "notes": ["The spectrum is that of independent particles, without local fields or spin–orbit coupling. The free electrons' damping isn't calculated, but taken as 0.1 eV. The transitions between bands are smeared by 0.1 eV, and their lifetimes, which would smooth peaks and dips, are left out.", "A reflectance is a flat surface's at normal incidence, and the colour is that of its mirror reflection in daylight. They and ε are means over polarisations. The film is free-standing and has that mean ε, and the sunlight is AM1.5G. The sphere is far smaller than the wavelength, and a value for a range is a mean over photon energy.", "r²SCAN misplaces the f levels of La, so the transitions from or to them are unreliable.", "The lowest plasmon is taken as the first energy at which ε₁ rises through zero with an ε₂ under 2, or under 5 if that zero is sharp. The strongest peak of energy loss can lie far higher. Over 8 eV ε₁ often grazes zero, so the plasmon can be many eV wide, and another zero could have counted. Its energy hasn't been tested against measurement."], "values": {"unscreened_plasma_energy_of_free_electrons_eV": 3.96, "least_unscreened_plasma_energy_over_polarisations_eV": 2.0, "polarisation_of_plasmon_and_onset": "across c", "lowest_plasmon_eV": 14.7, "interband_onset_eV": null, "reflectance_percent": {"450 nm": 50, "550 nm": 50, "633 nm": 54, "650 nm": 55}, "permittivity_at_633_nm": {"ε1": -2.7, "ε2": 17}, "interband_ε2": {"0.5 eV": 70, "0.75 eV": 50, "1 eV": 41, "1.25 eV": 23, "1.5 eV": 19, "2 eV": 17, "3 eV": 10, "5 eV": 8.2}, "plasmonic_quality_−ε1/ε2_at_633_nm": 0.16, "colour_CIELAB": {"L*": 77, "a*": 3, "b*": 2, "C*": 3}, "sunlight_absorbed_by_an_opaque_piece_percent": 39, "daylight_through_a_10_nm_film_percent": 30, "width_of_hyperbolic_range_eV": 0.0, "absorption_of_a_small_sphere_in_water_um2_per_um3": {"400 to 700 nm": 20, "700 to 1350 nm": 5.6}, "mean_interband_ε2_from_800_to_2500_nm": 39}, "structure": {"cell": {"a": 4.347, "c": 10.321}, "sites": [["La", "2g", 0, 0.5, 0.2461], ["Pt", "1a", 0, 0, 0], ["Pt", "2g", 0, 0.5, 0.6281], ["Al", "1c", 0.5, 0.5, 0.5], ["Al", "1d", 0, 0, 0.5], ["Al", "2g", 0, 0.5, 0.8683], ["Si", "1b", 0.5, 0.5, 0]], "relaxed_in": "r²SCAN", "starting_structure": "a calculated one from the Alexandria database"}, "ground_state": {"method": "r²SCAN", "program": "dft", "energy_above_hull_meV_per_atom": 74, "magnetic_order": "none"}, "notes_on_the_results": {"notes": ["The free electrons' plasma energy is 3.96 eV (4.6 across c and 2.0 along c). The plasmon is given for light polarised across c, where the crystal conducts best. That polarisation's ε₁ first rises through zero at 2.32 eV, but with an ε₂ of 13 that is too damped to count as a plasmon. The lowest zero that is sharp, or has little loss, is the plasmon at 14.70 eV.", "For light polarised across c, the ε₂ of the transitions between bands is already over 1 at 0.3 eV, the lowest energy that is looked at, so no onset is given. A clear window, in which it stays under 1 just above the plasmon, is looked for only where the plasmon lies under 5 eV.", "At 633 nm, depending on the polarisation, it reflects 52% across c and 59% along c, a contrast of 7 points.", "The absorption of a small sphere of it in water has no strong, clear peak between 0.5 and 5 eV, but rises to 59 μm² per μm³ by 5 eV. The sphere's plasmon needs ε₁ near −3.5 and a small ε₂.", "From 2.99 eV to 3.61 eV, ε₁ is negative for one polarisation and positive for another, and that is the widest of several such stretches. But to count as hyperbolic it has to be larger in size than ε₂ in both, and no such range is 0.05 eV wide. Within that stretch it comes nearest at 3.19 eV, where ε is −1.3 + 9.2i across c and 1.3 + 9.8i along c."]}, "run_times": {"this_property": ["r²SCAN single point with independent-particle optics (10 atoms, 294 k-points, 147-point k-mesh for the optics, 145 bands, k·p interpolation between the k-points): 87 s on 4 vCPUs (AMD EPYC)."]}}